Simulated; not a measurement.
{"material": "amorphous SiO₂/largely crystalline HfO₂ with an oxide layer of Yb", "family": "dipole layers between amorphous silica and largely crystalline hafnia", "design": {"dopant": "Yb", "codopant": null, "share": 50}, "added_cations_1e14_per_cm2": {"Yb": 7.26}, "method": "Learned potentials made this structure. NEP89 quenched the two films, and PET-MAD relaxed them, and then, with every mass set to 25 u, melted the middle of the stack at 5000 K, held it at 3200 K for 4.5 ps, cooled it to 1400 K in 9 ps and then to 100 K, and relaxed it. r²SCAN in VASP at 420 eV (PAW, Γ point, dipole correction) then relaxed it for up to 12 steps, towards 0.12 eV/Å. Atoms tagged 0 stayed where the potentials put them, and those tagged 2 moved as one body. A threshold shift is the vacuum step of a blank, which is the same stack with a layer of HfO₂, less this stack's. The learned potential is poor for open 4f shells, so it melted Lu in place of Yb, and only the DFT relaxation tells the two apart. There Yb is trivalent, with its 4f electrons held in the core, so their levels are left out of the gap. Our DFT code has no PAW file of Eu, Gd or Yb with 4f in the core, so VASP calculated these cells. The undoped ones are our DFT code's.", "check_against_measurements": "This method missed its check: for six elements, differences between mean shifts were 0.32 V off, where 0.25 was allowed and predicting no change gives 0.44. That supports a large change's direction, and not its size. The other quantities are unchecked. No measured shift was compared for Yb.", "limits": "There is no silicon channel, gate metal or fixed charge, and the layer was put at the interface by hand. The potentials have no explicit long-range electrostatics. PET-MAD's energies favour large dipoles more than r²SCAN's do, so it probably exaggerates differences between layers. The slab's free faces can set its gap. The melt's height is fixed by an assumed volume for each oxide, which the added thickness mostly repeats.", "note": "This is one small glass. Its step scatters from glass to glass by 0.6 to 1.2 V, depending on the layer, so only the mean of many is a prediction. A state's shares are of its weight inside VASP's PAW spheres, and another division would give other shares.", "zero_of_the_shifts": "The blank only adds HfO₂ to HfO₂, which should shift nothing, yet its vacuum step lies 0.26 ± 0.05 V from that of the stack with no layer, for an unknown cause. So the zero of these shifts is unsure by about that much, and those from the blank were mostly more negative than the measured ones.", "threshold_shift_of_all_cells_V": {"mean": -0.272, "standard_error": 0.088, "cells": 127, "mean_from_the_stack_with_no_layer": -0.004}, "r2SCAN": {"vacuum_step_hafnia_less_silica_eV": -2.31, "slab_gap_eV": 3.768, "highest_filled_state_shares": {"Si": 0.01, "O": 0.96, "Hf": 0.0, "Yb": 0.03}, "lowest_empty_state_shares": {"Si": 0.0, "O": 0.12, "Hf": 0.87, "Yb": 0.01}, "threshold_shift_V": 0.531, "largest_force_left_eV_per_angstrom": 0.163, "dopants": {"Yb": {"effective_coordination_number": 5.3, "oxygen_bond_angstrom": 2.208, "share_of_its_oxygens_on_Si": 0.45, "share_of_its_oxygens_on_Hf": 0.64}}, "Si_O_Si_bridges": 39, "oxygens_on_one_Si": 18, "O_O_bonds": 0}, "structure_from_the_learned_potentials": {"cell_angstrom": [10.5, 10.5, 29.0], "elements": "Si O O Si O O O O O O O O O O Si O O O O Si O Si O Si O O O Si O O Si O Si Si O O O O O Si O O Si Si Si Si Si O O O O O O Si Si O O O Si Si Si Si O O O O O O Si Si O O O O O Hf O O Hf Hf O O O Hf Hf O Hf O Hf O O Hf O O O O O O O O O O Hf Hf O Hf O Hf Hf Hf O O Hf O O O O O O O O Hf O O O O O O Hf O O Hf O Hf Hf O Hf O Hf Hf Hf O O O Yb O Yb Yb O O O O O Yb O O O Yb Yb O Yb O Yb O", "tags": "01100000110010110111111101010010011001101110101111100110110000110000011012222112121222122211122222122121112111112111221112112121122211112221212211111111111111111111", "positions_angstrom": [[5.218, 5.362, 8.061], [9.499, 7.784, 11.917], [9.312, 3.198, 8.969], [4.324, 3.213, 6.172], [1.137, 1.319, 5.988], [6.629, 0.207, 6.19], [0.399, 10.289, 8.142], [4.559, 6.758, 7.502], [3.071, 3.46, 10.088], [10.47, 0.879, 12.746], [2.836, 3.386, 5.53], [2.194, 7.564, 6.718], [0.83, 8.252, 10.138], [7.838, 1.337, 8.307], [1.602, 3.268, 9.433], [8.919, 5.472, 10.232], [4.456, 1.588, 6.301], [8.918, 9.064, 9.716], [7.239, 7.178, 11.156], [10.262, 2.036, 11.66], [5.558, 5.694, 9.602], [4.656, 9.581, 9.426], [4.359, 10.243, 10.863], [6.353, 3.016, 11.701], [0.028, 6.51, 5.569], [1.684, 8.226, 12.7], [10.154, 7.907, 7.723], [0.601, 7.591, 11.64], [5.563, 3.87, 5.296], [4.366, 4.037, 7.594], [2.685, 9.633, 16.795], [4.326, 9.26, 6.349], [7.028, 4.199, 5.998], [9.747, 4.749, 9.113], [7.672, 9.652, 12.058], [3.38, 8.829, 8.714], [7.637, 2.713, 6.206], [4.572, 7.056, 11.585], [7.71, 5.974, 14.307], [1.472, 2.885, 6.266], [9.879, 4.839, 15.31], [5.763, 8.415, 9.6], [5.73, 7.053, 10.506], [0.607, 7.782, 6.399], [9.113, 4.106, 16.529], [0.201, 0.11, 6.52], [8.244, 8.521, 11.12], [2.652, 4.277, 12.628], [0.698, 6.032, 12.156], [4.972, 3.861, 11.781], [3.382, 1.772, 12.16], [1.792, 2.91, 7.858], [9.182, 0.542, 6.209], [3.459, 3.304, 11.643], [8.202, 2.23, 9.576], [9.522, 5.233, 7.619], [6.886, 2.982, 10.174], [0.896, 2.207, 10.47], [10.381, 8.952, 8.955], [7.81, 1.194, 6.706], [5.103, 0.162, 6.742], [3.623, 8.076, 7.288], [0.84, 4.698, 9.465], [8.874, 1.572, 10.892], [5.194, 0.178, 8.35], [0.514, 9.245, 5.685], [6.644, 5.122, 7.293], [0.252, 3.848, 5.793], [9.777, 5.136, 6.032], [4.566, 0.652, 12.179], [7.257, 3.817, 12.776], [8.309, 4.967, 5.31], [8.627, 7.702, 19.045], [5.538, 8.636, 21.88], [5.54, 5.917, 21.695], [2.042, 7.172, 23.277], [2.041, 5.918, 21.695], [9.89, 2.845, 17.219], [9.072, 5.805, 19.532], [5.536, 1.916, 23.268], [9.597, 1.029, 15.44], [3.787, 0.623, 23.633], [0.243, 9.853, 20.063], [7.288, 9.754, 22.165], [0.289, 4.509, 22.183], [2.036, 3.391, 21.886], [3.499, 6.186, 16.163], [7.285, 3.063, 23.703], [9.035, 1.916, 23.271], [9.038, 3.394, 21.89], [0.19, 4.58, 20.011], [8.707, 7.068, 15.647], [1.856, 2.942, 15.366], [7.287, 8.318, 23.699], [2.032, 0.668, 21.682], [9.042, 5.922, 21.701], [9.035, 0.669, 21.682], [2.04, 8.638, 21.879], [9.33, 10.457, 17.894], [0.286, 3.063, 23.704], [5.537, 0.665, 21.681], [5.975, 1.499, 12.178], [3.788, 4.506, 22.175], [1.911, 0.619, 19.56], [4.986, 4.873, 16.988], [5.752, 1.036, 19.407], [3.79, 8.32, 23.698], [1.864, 5.48, 19.491], [10.364, 8.61, 18.384], [0.796, 1.624, 16.276], [7.236, 10.084, 20.025], [3.725, 4.817, 20.035], [5.539, 7.17, 23.278], [5.408, 6.967, 18.678], [1.878, 9.48, 18.2], [9.492, 8.477, 14.434], [7.285, 0.622, 23.638], [3.792, 5.875, 23.65], [7.702, 1.986, 18.853], [0.633, 7.005, 19.326], [7.32, 4.864, 19.935], [3.789, 9.754, 22.161], [2.114, 1.716, 17.854], [3.916, 0.124, 19.835], [7.289, 5.875, 23.655], [7.325, 8.06, 16.473], [9.039, 8.641, 21.887], [3.938, 0.097, 16.736], [8.068, 1.327, 16.776], [5.539, 3.39, 21.884], [0.296, 5.875, 23.658], [2.035, 1.916, 23.27], [6.324, 0.241, 17.541], [5.464, 5.069, 19.043], [9.186, 0.974, 19.687], [4.522, 10.376, 13.6], [0.29, 9.756, 22.163], [0.284, 0.621, 23.639], [9.041, 7.173, 23.284], [5.262, 0.566, 15.304], [7.288, 4.508, 22.18], [7.202, 0.535, 15.067], [3.786, 3.064, 23.699], [0.293, 8.319, 23.697], [1.074, 8.271, 14.781], [0.373, 1.893, 19.81], [8.821, 10.39, 13.659], [6.736, 8.569, 18.378], [0.012, 7.693, 16.646], [4.989, 2.486, 15.386], [10.088, 3.496, 12.433], [8.806, 5.369, 17.531], [2.434, 5.106, 17.584], [6.252, 4.445, 14.709], [3.083, 8.159, 16.241], [5.007, 2.778, 18.744], [1.555, 10.194, 15.74], [3.14, 6.363, 12.842], [8.803, 5.413, 12.261], [7.701, 3.353, 16.106], [0.96, 4.291, 13.932], [1.967, 6.187, 14.798], [3.693, 3.029, 17.056], [4.53, 5.791, 14.51]]}, "structure_after_r2SCAN": {"cell_angstrom": [10.5, 10.5, 29.0], "elements": "Si O O Si O O O O O O O O O O Si O O O O Si O Si O Si O O O Si O O Si O Si Si O O O O O Si O O Si Si Si Si Si O O O O O O Si Si O O O Si Si Si Si O O O O O O Si Si O O O O O Hf O O Hf Hf O O O Hf Hf O Hf O Hf O O Hf O O O O O O O O O O Hf Hf O Hf O Hf Hf Hf O O Hf O O O O O O O O Hf O O O O O O Hf O O Hf O Hf Hf O Hf O Hf Hf Hf O O O Yb O Yb Yb O O O O O Yb O O O Yb Yb O Yb O Yb O", "tags": "01100000110010110111111101010010011001101110101111100110110000110000011012222112121222122211122222122121112111112111221112112121122211112221212211111111111111111111", "positions_angstrom": [[5.218, 5.362, 8.061], [9.527, 7.788, 11.866], [9.431, 3.162, 8.931], [4.324, 3.213, 6.172], [1.137, 1.319, 5.988], [6.629, 0.207, 6.19], [0.399, 10.289, 8.142], [4.559, 6.758, 7.502], [3.177, 3.646, 10.035], [10.684, 0.896, 12.624], [2.836, 3.386, 5.53], [2.194, 7.564, 6.718], [0.861, 8.269, 10.084], [7.838, 1.337, 8.307], [1.707, 3.37, 9.397], [8.972, 5.401, 10.253], [4.456, 1.588, 6.301], [8.932, 9.094, 9.705], [7.298, 7.181, 11.084], [10.439, 2.106, 11.608], [5.588, 5.703, 9.591], [4.671, 9.581, 9.41], [4.417, 10.275, 10.846], [6.484, 3.089, 11.667], [0.028, 6.51, 5.569], [1.73, 8.367, 12.567], [10.154, 7.907, 7.723], [0.632, 7.664, 11.582], [5.563, 3.87, 5.296], [4.366, 4.037, 7.594], [2.762, 10.0, 16.575], [4.326, 9.26, 6.349], [7.028, 4.199, 5.998], [9.797, 4.735, 9.093], [7.672, 9.674, 12.006], [3.38, 8.829, 8.714], [7.637, 2.713, 6.206], [4.641, 7.213, 11.476], [7.689, 6.262, 14.157], [1.472, 2.885, 6.266], [9.905, 5.2, 14.989], [5.829, 8.448, 9.504], [5.803, 7.095, 10.414], [0.607, 7.782, 6.399], [9.177, 4.487, 16.252], [0.201, 0.11, 6.52], [8.26, 8.537, 11.092], [2.82, 4.467, 12.56], [0.781, 6.123, 12.125], [5.129, 3.974, 11.766], [3.498, 1.922, 12.044], [1.792, 2.91, 7.858], [9.182, 0.542, 6.209], [3.601, 3.47, 11.579], [8.295, 2.229, 9.552], [9.522, 5.233, 7.619], [7.005, 3.03, 10.143], [1.047, 2.286, 10.424], [10.381, 8.952, 8.955], [7.81, 1.194, 6.706], [5.103, 0.162, 6.742], [3.623, 8.076, 7.288], [0.898, 4.775, 9.419], [8.995, 1.626, 10.906], [5.194, 0.178, 8.35], [0.514, 9.245, 5.685], [6.644, 5.122, 7.293], [0.252, 3.848, 5.793], [9.777, 5.136, 6.032], [4.635, 0.753, 12.106], [7.398, 3.886, 12.742], [8.309, 4.967, 5.31], [8.692, 8.123, 18.764], [5.649, 9.119, 21.572], [5.65, 6.4, 21.388], [2.152, 7.654, 22.97], [2.152, 6.401, 21.388], [9.985, 3.252, 16.951], [9.176, 6.241, 19.234], [5.647, 2.399, 22.961], [9.652, 1.456, 15.146], [3.897, 1.106, 23.326], [0.309, 10.29, 19.781], [7.398, 10.236, 21.858], [0.4, 4.992, 21.876], [2.146, 3.874, 21.579], [3.64, 6.575, 15.98], [7.396, 3.546, 23.395], [9.146, 2.399, 22.964], [9.149, 3.877, 21.583], [0.3, 5.036, 19.724], [8.724, 7.421, 15.4], [1.969, 3.22, 15.203], [7.398, 8.8, 23.392], [2.142, 1.15, 21.375], [9.153, 6.405, 21.394], [9.146, 1.152, 21.375], [2.151, 9.121, 21.572], [9.492, 10.909, 17.583], [0.397, 3.545, 23.397], [5.647, 1.148, 21.374], [6.074, 1.57, 12.127], [3.899, 4.989, 21.868], [2.007, 1.007, 19.288], [5.099, 5.157, 16.698], [5.842, 1.434, 19.124], [3.901, 8.802, 23.39], [1.972, 5.932, 19.221], [10.432, 9.021, 18.115], [0.834, 1.936, 16.062], [7.338, 10.502, 19.737], [3.837, 5.256, 19.763], [5.65, 7.652, 22.971], [5.4, 7.292, 18.277], [1.954, 9.842, 17.98], [9.54, 8.818, 14.239], [7.396, 1.104, 23.331], [3.902, 6.357, 23.343], [7.767, 2.369, 18.564], [0.713, 7.431, 19.032], [7.417, 5.32, 19.635], [3.9, 10.237, 21.854], [2.182, 2.071, 17.614], [4.015, 0.483, 19.595], [7.4, 6.358, 23.348], [7.378, 8.443, 16.248], [9.15, 9.123, 21.58], [3.995, 0.492, 16.57], [8.151, 1.712, 16.489], [5.65, 3.873, 21.576], [0.407, 6.358, 23.351], [2.146, 2.399, 22.962], [6.388, 0.591, 17.277], [5.555, 5.396, 18.729], [9.298, 1.41, 19.385], [4.551, 10.531, 13.558], [0.401, 10.239, 21.856], [0.394, 1.104, 23.331], [9.152, 7.656, 22.976], [5.355, 0.863, 15.154], [7.399, 4.991, 21.873], [7.28, 0.852, 14.865], [3.897, 3.546, 23.392], [0.404, 8.802, 23.39], [1.139, 8.593, 14.609], [0.479, 2.304, 19.542], [8.841, 10.702, 13.418], [6.759, 8.928, 18.132], [0.023, 8.049, 16.422], [5.059, 2.779, 15.172], [10.252, 3.547, 12.404], [8.89, 5.772, 17.241], [2.569, 5.471, 17.364], [6.245, 4.712, 14.528], [3.177, 8.532, 16.025], [5.069, 3.161, 18.5], [1.605, 10.533, 15.54], [3.208, 6.586, 12.712], [8.878, 5.483, 12.268], [7.766, 3.715, 15.88], [1.083, 4.554, 13.781], [2.076, 6.506, 14.696], [3.721, 3.369, 16.774], [4.618, 6.149, 14.329]]}, "run_times": ["melt and quench of 2 cells with the learned potential PET-MAD, 64 runs (164 atoms): 2,050 to 5,884 s each on 4 vCPUs (AMD EPYC, Intel Xeon).", "r²SCAN relaxation in VASP, 128 runs (164 atoms): 921 to 14,231 s each on 16 vCPUs (AMD EPYC, Intel Xeon).", "HSE06 single point in VASP, 4 runs (164 atoms): 1,206 to 1,840 s each on 16 vCPUs (AMD EPYC)."]}